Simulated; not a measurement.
{"formula": "NaLiTlCl3", "space_group": "P2_1/m", "property": "relaxed structure and formation energy", "method": {"name": "r²SCAN+rVV10", "program": "our DFT code"}, "notes": ["A learned potential took the relaxation's first steps, and DFT finished it. No distortion of lower symmetry was looked for, except any that an order of spins or orbitals brings, so the crystal may be unstable against one.", "The values with spin–orbit coupling rest on a further run, with no atom moved. All the others leave it out. In our tests on six compounds, our DFT code and VASP differed by 0.01 eV per atom on average in the coupling's effect on the formation energy.", "The hull is built from a list of measured and predicted phases of these elements, in the same method. Most of those were relaxed by a learned potential and then loosely by DFT, which in a few left the potential's cell as it was.", "Without spin–orbit coupling, which lowers free atoms of Tl, Pb, Bi and Po, the cohesive energy is too high.", "A label such as Cl1 counts that element's sites, in the structure's order.", "The formation energy is relative to bcc Na, bcc Li, hcp Tl and Cl₂ molecules.", "Our list of phases has no other structure of this formula, so none was compared.", "Without spin–orbit coupling, the gap in r²SCAN+rVV10 of a halide of Tl or Pb is typically about 10% too narrow.", "With spin–orbit coupling a gap in r²SCAN+rVV10 is usually too narrow, so it needn't be nearer the real one than the gap without."], "structure": {"cell": {"a": 8.405, "b": 4.113, "c": 9.074, "beta": 105.65}, "sites": [["Na", "2e", 0.163, 0.25, 0.1369], ["Li", "2e", 0.5948, 0.25, 0.6116], ["Tl", "2e", 0.7087, 0.25, 0.2285], ["Cl", "2e", 0.0425, 0.25, 0.8273], ["Cl", "2e", 0.3143, 0.25, 0.4614], ["Cl", "2e", 0.6104, 0.25, 0.8693]], "relaxed_in": "r²SCAN+rVV10", "before_relaxation": {"source": "a calculated one from the Alexandria database", "space_group": "P2_1/m", "cell": {"a": 8.704, "b": 4.185, "c": 9.387, "beta": 105.01}, "sites": [["Na", "2e", 0.1591, 0.25, 0.1428], ["Li", "2e", 0.5909, 0.25, 0.6072], ["Tl", "2e", 0.7035, 0.25, 0.2127], ["Cl", "2e", 0.0517, 0.25, 0.8362], ["Cl", "2e", 0.3192, 0.25, 0.4639], ["Cl", "2e", 0.6151, 0.25, 0.8609]]}}, "values": {"formation_energy_eV_per_atom": -1.783, "energy_above_hull_meV_per_atom": 46, "cohesive_energy_eV_per_atom": 3.29, "band_gap_eV": 4.5, "gap_is_direct": false, "least_direct_gap_eV": 4.54, "density_g_per_cm3": 3.75, "volume_Å3_per_atom": 25.17, "magnetic_order": "none", "formation_energy_with_spin_orbit_eV_per_atom": -1.752, "band_gap_with_spin_orbit_eV": 4.18, "least_direct_gap_with_spin_orbit_eV": 4.25, "dimensions_of_bonding": 3, "is_polar": false, "nearest_neighbours_Å": {"Li–Cl": 2.31, "Na–Cl": 2.72, "Tl–Cl": 3.07}, "neighbours": {"Na": "6 Cl at 2.72 to 2.88 Å [NaCl₆ octahedron, angles 85 to 96°]", "Li": "4 Cl (1 at 2.31, 2 at 2.35 and 1 at 2.38 Å) [LiCl₄ tetrahedron, angles 101 to 122°]", "Tl": "7 Cl at 3.07 to 3.53 Å", "Cl1": "3 Na (1 at 2.72 and 2 at 2.76 Å) and 2 Tl at 3.07 Å", "Cl2": "3 Li (2 at 2.35 and 1 at 2.38 Å), 1 Na at 2.88 Å and 2 Tl at 3.53 Å", "Cl3": "1 Li at 2.31 Å, 2 Na at 2.81 Å and 3 Tl (1 at 3.14 and 2 at 3.30 Å)"}, "shortest_distances_of_other_pairs_Å": {"Li–Li": 3.02, "Na–Li": 3.33, "Na–Na": 3.77, "Li–Tl": 3.85}, "lowest_mixture_of_other_formulas": [{"formula": "LiCl", "space_group": "Fm-3m", "share_of_atoms": 0.333, "formation_energy_eV_per_atom": -2.126, "structure_is_from": "the Materials Project"}, {"formula": "NaCl", "space_group": "Fm-3m", "share_of_atoms": 0.333, "formation_energy_eV_per_atom": -2.147, "structure_is_from": "the Materials Project"}, {"formula": "TlCl", "space_group": "Pm-3m", "share_of_atoms": 0.333, "formation_energy_eV_per_atom": -1.214, "structure_is_from": "the Materials Project"}], "energy_above_that_mixture_meV_per_atom": 46}, "notes_on_the_results": {"notes": ["Through its 6 Cl, Na shares edges with 4 Na, 2 Li and 4 Tl, and corners with 1 Li and 6 Tl. Through its 4 Cl, Li shares edges with 2 Na, 2 Li and 3 Tl, and corners with 1 Na, 2 Li (Li–Cl–Li 122°) and 3 Tl. Through its 7 Cl, Tl shares faces with 2 Tl, edges with 4 Na, 3 Li and 2 Tl, and corners with 6 Na and 3 Li.", "No moments survive from a start with parallel spins.", "The band gap is indirect, from the zone-boundary point k = (0.5, 0, −0.5) to the zone-boundary point k = (0, 0.5, 0.5). The least direct gap lies at the zone-boundary point k = (0.5, 0, −0.5). Here k is in the reciprocal axes of the conventional cell."], "on_the_method": {"known_error": "On compounds with a large volume per atom in our tests, it missed measured formation enthalpies by 0.06 eV per atom and volumes by 1.7% on average. Its competing phases and elements may have used any of our builds. Put on one zero, their energies agreed within 0.13 meV per atom in nine of ten, but about one magnetic run in fifty ended in another state."}}, "run_times": {"relaxation_and_ground_state": ["The learned potential PET-MAD, first guess at the structure, which DFT may not use (12 atoms): 12 s on 4 vCPUs (Intel Xeon).", "Our DFT code, r²SCAN+rVV10 single point, 2 runs (12 atoms): 8 s (24 k-points) and 17 s (36 k-points, spin-polarised) on 4 vCPUs (Intel Xeon).", "Our DFT code, r²SCAN+rVV10 relaxation, 2 runs (12 atoms): 14 s (36 k-points, 8 steps) and 17 s (144 k-points, 2 steps) on 16 vCPUs (Intel Xeon).", "Our DFT code, r²SCAN+rVV10 single point with band energies (12 atoms, 36 k-points, bands at 87 k-points): 10 s on 16 vCPUs (Intel Xeon).", "Our DFT code, r²SCAN+rVV10 single point with band energies (12 atoms, 36 k-points, bands at 20 k-points): 19 s on 4 vCPUs (Intel Xeon).", "Our DFT code, r²SCAN+rVV10+SOC single point with band energies, 2 runs (12 atoms, 24 k-points): 8 s (bands at 13 k-points) and 16 s (with a search for the band edges over many further k-points) on 16 vCPUs (Intel Xeon).", "Together these used 21 vCPU-minutes."]}}